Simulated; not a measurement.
{"formula": "Bi2CoTiO6", "space_group": "P2_1/c", "property": "orbital make-up of the electronic states", "method": {"name": "r²SCAN+U (U = 2.3 eV on Co and 1.4 eV on Ti), with Löwdin's projections of the states", "program": "our DFT code", "known_error": "In our tests on eleven compounds of Cr to Ni, VASP's U, which acts on other orbitals than our DFT code's, gave the d states 1 to 9 points more of the valence edge, in one made the lowest empty state another band's, and moved the d states' centre up by up to 0.4 eV and the anion's p down by up to 0.6 in the five where those were compared, while another choice of orbitals often changes a share by 10 to 60% of itself."}, "notes": ["Our DFT code projects the states on free atoms' orbitals, made orthogonal by Löwdin's method, and our own script averages over energy, so counts and shares are approximate.", "A shell's centre is the mean energy of the middle 80% of its filled states, over all its element's atoms, and its marks are the means around their 10% and 90% points. Its count includes its share of the bonds, so a formally empty shell has one too.", "What a shell has below the lowest energy that is counted, as in the 2s bands of N, O and F, is left out, so its count can be short.", "Energies are from the valence-band top, and states are counted down to −12 eV, or −17 for Bi 6s. A shell may have gaps between its marks, so its centre is a mean and needn't be a level. Weight in a distant band can pull a mark far out, and the centre too.", "The U lowers the filled states of the shell that it acts on and raises the empty ones, so these figures depend on its size.", "The shares of the highest filled and the lowest empty state are means over any states that are degenerate with them. Those within 0.3 eV can differ, since a flatter band nearby can outweigh that state.", "The rest of the states lies in shells that aren't named, such as most elements' outer s, or in no orbital, as between the atoms. Most metals' empty p shells aren't projected on, so their neighbours' counts and shares take in part of that weight.", "These states are calculated without spin–orbit coupling, which would split Bi 6p.", "The remaining notes are on the crystal's structure and ground state.", "In our tests on oxides, the gap in r²SCAN with a U missed measured ones by 0.5 eV on average, and was about as often too wide as too narrow.", "With spin–orbit coupling a gap in r²SCAN+U is usually too narrow, so it needn't be nearer the real one than the gap without.", "r²SCAN+U can choose the wrong magnetic order, or give one to a crystal that really has none."], "caution": "The crystal's structure or ground state is in some doubt; see the notes after the results.", "values": {"filled_shells": {"Bi 6s": {"electrons_per_atom": 1.8, "centre_eV": -8.52, "lower_mark_eV": -10.3, "upper_mark_eV": -0.9}, "Bi 6p": {"electrons_per_atom": 1.2, "centre_eV": -4.36, "lower_mark_eV": -5.7, "upper_mark_eV": -2.1}, "Co 3d": {"electrons_per_atom": 7.2, "centre_eV": -2.81, "lower_mark_eV": -5.4, "upper_mark_eV": -0.5}, "Ti 3d": {"electrons_per_atom": 1.9, "centre_eV": -3.77, "lower_mark_eV": -5.8, "upper_mark_eV": -1.2}, "O 2p": {"electrons_per_atom": 5.0, "centre_eV": -3.1, "lower_mark_eV": -5.5, "upper_mark_eV": -1.0}}, "shares_within_0.3_eV_of_the_valence_band_top_percent": {"O 2p": 59, "Co 3d": 26, "Bi 6s": 10, "Ti 3d": 3, "Bi 6p": 1, "the rest": 1}, "shares_within_0.3_eV_of_the_conduction_band_bottom_percent": {"Ti 3d": 62, "Bi 6p": 15, "Co 3d": 13, "O 2p": 7, "the rest": 3}, "shares_of_the_highest_filled_state_percent": {"O 2p": 60, "Co 3d": 26, "Bi 6s": 12, "the rest": 2}, "shares_of_the_lowest_empty_state_percent": {"Ti 3d": 65, "Bi 6p": 27, "O 2p": 4, "Bi 6s": 1, "the rest": 4}}, "structure": {"cell": {"a": 5.443, "b": 5.721, "c": 9.48, "beta": 124.49}, "sites": [["Bi", "4e", 0.239, 0.0501, 0.7483], ["Co", "2a", 0, 0, 0], ["Ti", "2d", 0.5, 0, 0.5], ["O", "4e", 0.1549, 0.1849, 0.4547], ["O", "4e", 0.269, 0.7087, 0.4484], ["O", "4e", 0.3598, 0.033, 0.2571]], "relaxed_in": "r²SCAN+U (U = 2.3 eV on Co and 1.4 eV on Ti)", "starting_structure": "a calculated one from the Open Quantum Materials Database"}, "ground_state": {"method": "r²SCAN+U", "program": "our DFT code", "energy_above_hull_meV_per_atom": 35, "magnetic_order": "antiferromagnetic"}, "notes_on_the_results": {"notes": ["The remaining notes are on the crystal's structure and ground state.", "The electrons with a U may settle in several states, and this is the lowest that a search found in this cell.", "The ground state's band edges weren't searched for again with spin–orbit coupling, so its gap with that may be too wide."]}, "run_times": {"this_property": ["Our DFT code, r²SCAN+U single point with density of states (40 atoms, 45 k-points, 490-point k-mesh for the density of states, spin-polarised): 3.1 min on 16 vCPUs (AMD EPYC)."]}}